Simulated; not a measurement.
{"formula": "ZrTaGa2", "space_group": "Pnma", "property": "orbital make-up of the electronic states", "method": {"name": "r²SCAN, with Löwdin's projections of the states", "program": "our DFT code", "known_error": "In our tests on 61 crystals, our DFT code and VASP agreed within 0.05 eV on a centre and 1 point on a share nine times in ten, but another choice of orbitals often changes a share by 10 to 60% of itself, and typically moves a centre by 0.1 eV, or by 0.3 for an early metal's d and 0.7 for a metal's p."}, "notes": ["Our DFT code projects the states on free atoms' orbitals, made orthogonal by Löwdin's method, and our own script averages over energy, so counts and shares are approximate.", "A shell's centre is the mean energy of the middle 80% of its filled states, over all its element's atoms, and its marks are the means around their 10% and 90% points. Its count includes its share of the bonds, so a formally empty shell has one too.", "Energies are from the Fermi level, and states are counted down to −17 eV. A shell may have gaps between its marks, so its centre is a mean and needn't be a level. Weight in a distant band can pull a mark far out, and the centre too.", "Densities of states are of both spins, and are converged to about 5%, except beside narrow peaks and in dips. Those at the Fermi level are averaged over about 0.1 eV, so beside a steep edge they take in its tail.", "The rest of the states lies in shells that aren't named, such as most elements' outer s, or in no orbital, as between the atoms. Most metals' empty p shells aren't projected on, so their neighbours' counts and shares take in part of that weight.", "These states are calculated without spin–orbit coupling, which would split Ta 5d."], "values": {"filled_shells": {"Zr 4d": {"electrons_per_atom": 3.1, "centre_eV": -1.85, "lower_mark_eV": -5.5, "upper_mark_eV": -0.4}, "Ta 5d": {"electrons_per_atom": 4.0, "centre_eV": -1.66, "lower_mark_eV": -4.7, "upper_mark_eV": -0.4}, "Ga 4s": {"electrons_per_atom": 1.0, "centre_eV": -6.92, "lower_mark_eV": -9.7, "upper_mark_eV": -3.1}, "Ga 4p": {"electrons_per_atom": 2.3, "centre_eV": -3.13, "lower_mark_eV": -7.5, "upper_mark_eV": -0.9}}, "states_at_the_fermi_level_per_eV_per_atom": 0.41, "mean_states_per_eV_per_atom_in_ranges_from_the_fermi_level": {"−1.5 to 0 eV": 0.81, "−0.3 to 0 eV": 0.58, "0 to 0.3 eV": 0.32, "0 to 1.5 eV": 0.37}, "shares_at_the_fermi_level_percent": {"Ta 5d": 39, "Zr 4d": 37, "Ga 4p": 18, "Ga 4s": 2, "the rest": 4}, "states_at_the_fermi_level_per_eV_per_atom_of_its_element": {"Zr 4d": 0.6, "Ta 5d": 0.63, "Ga 4s": 0.014, "Ga 4p": 0.15}}, "structure": {"cell": {"a": 7.325, "b": 3.69, "c": 10.51}, "sites": [["Zr", "4c", 0.2285, 0.25, 0.1995], ["Ta", "4c", 0.4506, 0.25, 0.9061], ["Ga", "4c", 0.0703, 0.25, 0.843], ["Ga", "4c", 0.2951, 0.25, 0.4864]], "relaxed_in": "r²SCAN", "starting_structure": "a calculated one from the Alexandria database"}, "ground_state": {"method": "r²SCAN", "program": "our DFT code", "energy_above_hull_meV_per_atom": 94, "magnetic_order": "none"}, "notes_on_the_results": {"notes": ["Within 1.5 eV of the Fermi level the density of states, per eV and atom and averaged over about 0.1 eV, is highest (1.19) at −1.25 eV. It stays above half of that from −2.18 to −0.18 eV, which reaches beyond those 1.5 eV. Within 1.5 eV of the Fermi level it is lowest (0.27) at +0.50 eV."]}, "run_times": {"this_property": ["Our DFT code, r²SCAN single point with density of states (16 atoms, 200 k-points, 1,134-point k-mesh for the density of states): 71 s on 16 vCPUs (Intel Xeon)."]}}